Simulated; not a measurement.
{"subject": "Segregation of Al in place of Si to the coincidence interface of B20 CoSi(001) with Ti-terminated TiN(111)", "series": ["Guests in place of Si at the coincidence interface of B20 CoSi(001) with Ti-terminated TiN(111), in which the guest changes", "Al in place of Si at the interfaces of CoSi (B20), in which the other material or the faces that meet changes"], "method": "Plane-wave PAW r²SCAN in our DFT code, at a cutoff of 510 eV, with no spin–orbit coupling, zero-point energy or entropy. The periodic cell has 249 sites and one guest for every 1.15 nm² of the interface, 8.8 Å from its images. Its size is fixed, and its second interface, whose atoms are held, is 13.7 Å away across the CoSi. The learned potential PET-MAD proposed forms at the interface from 78 starts. r²SCAN relaxed 9 of those forms, mostly the likeliest to be lowest. The perfect crystal, in a cell of 128 sites, was searched likewise. Throughout, the perfect crystal included, the guest replaces one Si atom. It may prefer another sort of site, which isn't compared here. A guest beside a vacancy wasn't tried, and a large one may lie lower there. Nor was it tried on the sites of the TiN or inside that, where it may lie lower. Relaxations ran to 0.015 eV/Å, looser than the program's default, on 3 k-points with a Gaussian smearing of 0.25 eV. Each energy is a single point on 22 k-points, at a smearing of 0.15 eV, with a search for lower electronic states, extrapolated to no smearing. In those the program solves a few k-points and interpolates to the rest, which isn't its default, and the search's trials take a coarser mesh. The other cells' meshes are about as dense. The other methods are such single points on r²SCAN's lowest structures, scaled to their own volume of CoSi: PBEsol (480 eV, lengths × 1.0007) and RPBE (480 eV, lengths × 1.0174). Neighbours are an element's atoms up to 1.25 times as far as its nearest. A segregation energy is a form's energy less that of the guest's lowest form in the perfect crystal, so a negative one means that the interface binds it. Whether the guest would dissolve or precipitate isn't tested.", "known_errors": "In our tests on 6 cases at interfaces, twice the area moved the lowest segregation energy by 0.04 eV on average (8% of the mean size, and at most 0.11 eV), and the change in the work of separation by 0.07 eV on average (8% of the mean size, and at most 0.18 eV). Harder searches on other potentials found a form over 0.05 eV lower, in the bulk or at the interface, in none of 20 random cases, and on the faces in 4 of 20. None of those tests had a compound wire or SiO2. ", "lab_check": "Too few measurements could be compared to pass or fail our segregation energies at interfaces. Against the only one, a loosely measured enthalpy at Al's interface with Al₂O₃, r²SCAN bound the guest too weakly, by 57% of the measured size.", "clean_interface": {"method": "r²SCAN", "surface_cells_of_wire_and_partner": [6, 15], "angle_between_their_shortest_lattice_vectors_deg": 0.0, "wire_strain_percent": 0, "partner_principal_strains_percent": [1.5, -2.4], "wire_thickness_A": 13.7, "partner_thickness_A": 9.4, "wire_atoms_in_a_full_layer": 24, "wire_atoms_added_at_the_interface": 0, "wires_outer_layers": [{"atoms": 24, "spacing_from_the_partners_first_layer_A": 2.4}], "pairs_across_the_interface": {"Co-N": {"shortest_A": 3.25}, "Co-Ti": {"shortest_A": 2.31, "within_3.43_A": {"pairs_per_nm2": 25.2, "mean_A": 2.88}}, "Si-N": {"shortest_A": 3.25}, "Si-Ti": {"shortest_A": 2.39, "within_3.25_A": {"pairs_per_nm2": 22.6, "mean_A": 2.79}}}, "work_of_separation_J_m2": 3.92, "work_of_parting_one_layer_within_the_wire_J_m2": 3.14, "doubts": ["Some of these results are doubtful; see the notes after them."], "found_by": "learned potentials' searches over translations and the number of the wire's formula units, with the lowest forms relaxed in r²SCAN. The orientation and termination were chosen, and the interface was kept sharp.", "notes_on_the_results": {"doubts": ["It has an electronic state 0.20 eV a cell below the one in which it was relaxed."]}}, "doubts": ["Some of these results are doubtful; see the notes after them."], "in_the_perfect_crystal": [{"form": "in place of Si", "r²SCAN": {"site_without_the_guest": {"neighbours": "7 Co at a mean 2.35 Å and 6 Si at a mean 2.71 Å", "Voronoi_volume_A3": 10.6}, "guest_to_neighbours_A": {"Co": [2.35, 2.37, 2.37, 2.38, 2.45, 2.45, 2.45], "Si": [2.69, 2.69, 2.69, 2.69, 2.69, 2.69]}, "guest_Voronoi_volume_A3": 11.0, "largest_move_of_the_host_A": 0.06, "guest_Bader_charge_e": 2.22, "guest_Hirshfeld_moment_muB": 0.0}, "PBEsol": {"guest_Hirshfeld_moment_muB": 0.0}, "RPBE": {"guest_Hirshfeld_moment_muB": 0.0}}], "at_the_interface": [{"form": "in place of Si, 1.4 Å from the plane", "such_places_per_nm2": 0.87, "r²SCAN": {"site_without_the_guest": {"neighbours": "6 Co at a mean 2.44 Å, 5 Si at a mean 2.85 Å and 3 Ti at a mean 2.98 Å", "Voronoi_volume_A3": 12.5}, "guest_to_neighbours_A": {"Co": [2.36, 2.38, 2.47, 2.47, 2.47, 2.74], "Si": [2.73, 2.73, 2.85, 2.86, 2.87], "Ti": [2.84, 3.05, 3.27]}, "guest_Voronoi_volume_A3": 12.9, "largest_move_of_the_host_A": 0.09, "guest_Bader_charge_e": 1.85, "guest_Hirshfeld_moment_muB": 0.01, "segregation_energy_eV": -0.2}, "PBEsol": {"guest_Hirshfeld_moment_muB": 0.0}, "RPBE": {"guest_Hirshfeld_moment_muB": 0.0}}, {"form": "in place of Si, 1.6 Å from the plane", "such_places_per_nm2": 0.87, "r²SCAN": {"site_without_the_guest": {"neighbours": "6 Co at a mean 2.40 Å, 5 Si at a mean 2.77 Å and 3 Ti at a mean 3.13 Å", "Voronoi_volume_A3": 12.3}, "guest_to_neighbours_A": {"Co": [2.34, 2.4, 2.41, 2.46, 2.46, 2.66], "Si": [2.62, 2.63, 2.81, 2.82, 2.87], "Ti": [3.0, 3.15, 3.25]}, "guest_Voronoi_volume_A3": 12.8, "largest_move_of_the_host_A": 0.09, "guest_Bader_charge_e": 1.99, "guest_Hirshfeld_moment_muB": 0.01, "segregation_energy_eV": -0.18}}, {"form": "in place of Si, 1.4 Å from the plane (the roomiest site)", "such_places_per_nm2": 0.87, "r²SCAN": {"site_without_the_guest": {"neighbours": "6 Co at a mean 2.47 Å, 5 Si at a mean 2.83 Å and 3 Ti at a mean 2.99 Å", "Voronoi_volume_A3": 12.6}, "guest_to_neighbours_A": {"Co": [2.38, 2.39, 2.45, 2.46, 2.47, 2.74], "Si": [2.55, 2.61, 2.87, 2.88, 2.9], "Ti": [2.91, 3.07, 3.38]}, "guest_Voronoi_volume_A3": 13.0, "largest_move_of_the_host_A": 0.1, "guest_Bader_charge_e": 1.91, "guest_Hirshfeld_moment_muB": 0.0, "segregation_energy_eV": -0.17}}, {"form": "in place of Si, 3.2 Å from the plane", "such_places_per_nm2": 0.87, "r²SCAN": {"site_without_the_guest": {"neighbours": "7 Co at a mean 2.36 Å and 6 Si at a mean 2.72 Å", "Voronoi_volume_A3": 10.6}, "guest_to_neighbours_A": {"Co": [2.38, 2.39, 2.4, 2.4, 2.42, 2.45, 2.49], "Si": [2.6, 2.66, 2.67, 2.7, 2.72, 2.83]}, "guest_Voronoi_volume_A3": 11.1, "largest_move_of_the_host_A": 0.09, "guest_Bader_charge_e": 2.21, "guest_Hirshfeld_moment_muB": 0.0, "segregation_energy_eV": -0.13}}, {"form": "in place of Si, 1.6 Å from the plane", "such_places_per_nm2": 0.87, "r²SCAN": {"site_without_the_guest": {"neighbours": "6 Co at a mean 2.38 Å, 5 Si at a mean 2.77 Å and 3 Ti at a mean 3.17 Å", "Voronoi_volume_A3": 11.9}, "guest_to_neighbours_A": {"Co": [2.32, 2.34, 2.4, 2.45, 2.52, 2.62], "Si": [2.63, 2.73, 2.8, 2.81, 2.81], "Ti": [2.9, 3.17, 3.42]}, "guest_Voronoi_volume_A3": 12.5, "largest_move_of_the_host_A": 0.09, "guest_Bader_charge_e": 1.98, "guest_Hirshfeld_moment_muB": 0.0, "segregation_energy_eV": -0.1}}, {"form": "in place of Si, 3.2 Å from the plane", "such_places_per_nm2": 0.87, "r²SCAN": {"site_without_the_guest": {"neighbours": "7 Co at a mean 2.35 Å and 6 Si at a mean 2.73 Å", "Voronoi_volume_A3": 10.6}, "guest_to_neighbours_A": {"Co": [2.37, 2.37, 2.38, 2.4, 2.42, 2.46, 2.46], "Si": [2.64, 2.68, 2.68, 2.7, 2.75, 2.79]}, "guest_Voronoi_volume_A3": 11.1, "largest_move_of_the_host_A": 0.08, "guest_Bader_charge_e": 2.2, "guest_Hirshfeld_moment_muB": 0.01, "segregation_energy_eV": -0.09}}, {"form": "in place of Si, 3.3 Å from the plane (the tightest site)", "such_places_per_nm2": 0.87, "r²SCAN": {"site_without_the_guest": {"neighbours": "7 Co at a mean 2.33 Å and 6 Si at a mean 2.74 Å", "Voronoi_volume_A3": 10.4}, "guest_to_neighbours_A": {"Co": [2.29, 2.33, 2.33, 2.35, 2.42, 2.47, 2.47], "Si": [2.57, 2.66, 2.67, 2.72, 2.74, 2.92]}, "guest_Voronoi_volume_A3": 10.8, "largest_move_of_the_host_A": 0.1, "guest_Bader_charge_e": 2.2, "guest_Hirshfeld_moment_muB": 0.0, "segregation_energy_eV": 0.09}}], "lowest_form": {"segregation_energy_eV": {"r²SCAN": -0.2, "PBEsol": -0.17, "RPBE": -0.14}, "agreement": "The methods agree on the sign. In r²SCAN, PBEsol and RPBE the interface binds the guest. They span 0.06 eV, or 30% of the largest.", "second_code": "On the same structures and the relaxations' k-points, VASP's r²SCAN differs from our DFT code's by -0.022 eV, or 11.0% of the value."}, "cohesion": {"method": "The cell is parted between its two materials by 13 Å of vacuum, with a dipole correction, and relaxed. The change in the work of separation is the guest's energy on the faces less that in its lowest form at the interface (Rice and Wang's measure), so a positive one strengthens it and a negative one embrittles it. This is ideal brittle parting, with no plasticity, and it matters only as far as the guest gathers there. r²SCAN relaxed 6 forms on the faces, all but one from the potential. The two materials stay joined at the cell's second interface.", "lab_check": "This sort missed its lab check, of the sign of a guest's effect on adhesion. With the guest in the lowest form that counted on either face, r²SCAN (in some cases r²SCAN+rVV10) had the right sign in 12 of 13 cases where it lowers a measured adhesion, and in 6 of 11 where it raises one (3 of 11 before we found values on oxides' faces unsound, and stopped counting them). With the guest kept on the wire's face those were 9 of 13 and 9 of 11. Most of the measurements are loose, and a bare face can be far more reactive than a real one.", "doubts": ["Some of these results are doubtful; see the notes after them."], "with_the_guest_on_the_face_of_the_wire": {"form": "in place of Si, 0.6 Å beneath the outermost plane of the face of CoSi, though open to the vacuum", "r²SCAN": {"site_without_the_guest": {"neighbours": "6 Co at a mean 2.38 Å and 5 Si at a mean 2.76 Å"}, "guest_to_neighbours_A": {"Co": [2.35, 2.36, 2.39, 2.46, 2.46, 2.65], "Si": [2.64, 2.7, 2.8, 2.81, 2.84]}, "largest_move_of_the_host_A": 0.14, "guest_Bader_charge_e": 2.01, "guest_Hirshfeld_moment_muB": 0.0, "change_in_work_function_eV": 0.0, "segregation_energy_eV": 0.0}, "PBEsol": {"guest_Hirshfeld_moment_muB": 0.0}, "RPBE": {"guest_Hirshfeld_moment_muB": 0.0}, "change_in_work_of_separation_eV_per_guest": {"r²SCAN": 0.2, "PBEsol": 0.18, "RPBE": 0.17}, "at_this_coverage": {"r²SCAN": {"J_m2": 0.03, "percent_of_the_clean_work": 0.7}}, "agreement": "The methods agree on the sign. In r²SCAN, PBEsol and RPBE it raises the work of separation of the interface. They span 0.03 eV, or 15% of the largest."}, "with_the_guest_on_the_face_of_the_other_material": {"form": "2.0 Å beyond the outermost plane of the face of TiN, with one Si site left empty on the other face", "r²SCAN": {"site_without_the_guest": {"neighbours": "5 Co at a mean 2.35 Å and 3 Si at a mean 2.65 Å"}, "guest_to_neighbours_A": {"Ti": [2.67, 2.69, 2.69], "N": [3.62, 3.62, 3.67]}, "largest_move_of_the_host_A": 0.12, "guest_Bader_charge_e": -0.62, "guest_Hirshfeld_moment_muB": 0.13, "change_in_work_function_eV": -0.09, "segregation_energy_eV": 2.21}, "PBEsol": {"guest_Hirshfeld_moment_muB": 0.04}, "RPBE": {"guest_Hirshfeld_moment_muB": 0.06}, "change_in_work_of_separation_eV_per_guest": {"r²SCAN": 2.41, "PBEsol": 2.72, "RPBE": 2.33}, "at_this_coverage": {"r²SCAN": {"J_m2": 0.34, "percent_of_the_clean_work": 8.5}}, "agreement": "The methods agree on the sign. In r²SCAN, PBEsol and RPBE it raises the work of this parting, which isn't the easiest. They span 0.39 eV, or 14% of the largest."}, "notes_on_the_results": {"doubts": ["In r²SCAN, PBEsol and RPBE, on the faces, the cell without the guest is magnetic, and the guest can change its moments.", "The clean CoSi parts more easily within itself, so this isn't where the joint would break, and its own atoms may also gain by staying on the other face."]}}, "structure": {"about": "The lowest form at the interface, relaxed in r²SCAN, in Å, from the guest outwards. The interface is normal to z.", "cell": [[8.764, 0.0, 0.0], [-4.382, 13.147, 0.0], [-0.73, 0.115, 23.059]], "atoms": "Al 0.00 0.00 0.00; Co -2.29 0.11 0.57; Co 2.32 -0.03 0.56; Co -0.86 -2.28 -0.36; Co 1.34 -1.28 -1.63; Co -0.91 2.29 -0.20; Si 1.42 2.28 0.48; Si 1.38 -2.31 0.46; Co 0.05 0.98 -2.56; Ti 0.15 1.38 2.48; Si -2.14 0.92 -1.64; Si 2.15 0.88 -1.66; Si -0.80 -1.27 -2.45; Ti -1.32 -1.20 2.48; Ti 1.61 -1.12 2.63; Co -3.05 -1.24 -1.64; Si -2.98 -2.20 0.46; Co 1.28 3.19 -1.64; N -1.28 0.53 3.71; Si -3.18 2.36 0.41; Ti -2.72 1.39 2.61; Si -0.82 3.11 -2.48; N 1.63 0.62 3.69; Co 3.48 2.22 -0.46; Ti 3.08 1.45 2.43; N 0.14 -2.06 3.68; Co 3.56 -2.24 -0.32; Co 0.07 -3.42 -2.61; Co -2.13 0.04 -3.82; Si -4.38 0.08 -0.18; Si 0.03 -4.38 -0.33; Co 2.24 0.04 -3.82; Ti 0.15 -3.75 2.37; Si 0.02 4.45 0.09; Si -2.19 -3.49 -1.74; Si 2.23 -3.51 -1.72; Si 3.57 -1.28 -2.47; Si 1.38 -2.10 -3.89; Si 0.01 0.09 -4.69; Co -3.03 3.15 -1.73; Si 1.36 2.28 -3.91; N 0.15 3.16 3.66; Ti 0.14 -0.30 4.91; Ti -1.29 4.04 2.50; Co -2.09 -4.49 0.42; Ti 1.58 4.05 2.52; N -2.77 -2.02 3.69; Co 2.36 4.45 0.38; Co -2.29 4.50 0.41; Co 2.22 -4.56 0.43; Co -4.30 0.96 -2.57; N 3.07 -2.01 3.66; Ti 4.54 -1.15 2.46; Co -0.87 -2.15 -4.76; Ti -2.77 -3.75 2.54; Si -3.01 -2.09 -3.88; Co -0.87 2.24 -4.78; Ti 3.04 -3.72 2.45; Si -3.01 2.27 -3.92; Ti -1.29 2.31 4.88; N -2.76 3.20 3.64; N -4.23 0.59 3.64; Ti 1.63 2.33 4.85; Ti -2.78 -0.32 4.88; N 3.09 3.20 3.59; Ti 3.11 -0.29 4.88; Ti -1.30 -2.94 4.86; Ti 1.61 -2.94 4.86; Co 0.05 5.34 -2.66; Si 2.16 5.28 -1.84; Si -2.16 5.30 -1.81; N -1.30 -4.68 3.60; Co 1.33 -5.63 -1.80; N 1.61 -4.62 3.62; Co 4.44 -3.43 -2.60; Co -2.15 -4.33 -3.91; Si 4.43 -4.38 -0.11; Co 2.24 -4.34 -3.90; Co -2.13 4.41 -3.93; Si -4.38 4.47 -0.44; N 0.16 1.45 6.12; Co 3.51 -2.15 -4.76; Co 1.33 -1.23 -6.03; Si -0.82 -5.65 -2.65; Ti -4.21 4.06 2.36; Co 2.23 4.41 -3.93; Co 3.50 2.23 -4.79; N -1.31 -1.20 6.13; Si 0.01 -4.29 -4.76; Si 4.38 0.09 -4.69; N 1.62 -1.19 6.14; Si -2.19 0.92 -6.07; Si 2.18 0.91 -6.09; Si 0.00 4.47 -4.78; Si -5.22 3.09 -2.57; Co -0.85 6.56 -0.40; Co -0.90 -6.56 -0.62; Si 1.41 6.54 0.27; Ti -4.23 2.33 4.86; Co -3.07 -1.23 -6.02; N -2.77 1.44 6.13; Ti 0.15 4.97 4.84; N -1.28 5.79 3.60; Co 1.32 3.15 -6.08; Ti -1.31 -6.44 2.34; N 3.09 1.44 6.12; Co 0.06 0.98 -6.95; Si -0.81 -1.27 -6.87; N 1.61 5.86 3.58; Ti 1.68 -6.40 2.57; Si 3.56 -5.67 -2.56; N 0.15 -3.82 6.09; Ti 4.52 -2.92 4.86; Si -3.22 6.56 0.24; Ti 0.14 -5.57 4.79; Si -2.18 -3.47 -6.11; Si 2.20 -3.47 -6.12; Co -4.32 5.34 -2.70; Ti -2.77 4.94 4.81; N 4.52 -4.67 3.60; N -1.31 4.08 6.08; N 1.63 4.08 6.07; Co -3.07 3.15 -6.08; Ti -1.31 0.58 7.39; Ti 1.62 0.55 7.35; Si -0.81 3.11 -6.94; Ti 0.16 -2.07 7.39; N -2.77 -3.81 6.10; N 4.54 -1.19 6.14; Si 1.38 -6.49 -4.00; Si 4.39 -4.29 -4.75; Co 0.06 -3.42 -6.98; N 3.07 -3.81 6.10; Si 3.55 -1.28 -6.89; Si -4.39 4.47 -4.80; Ti 3.08 -5.56 4.82; Ti 0.17 3.20 7.32; N -4.22 5.83 3.55; Co 5.67 -5.60 -1.76; Ti -2.78 -2.06 7.40; Ti 4.51 -6.39 2.42; Co -0.88 -6.54 -4.85; Co -4.34 0.98 -6.94; Ti 3.08 -2.05 7.40; Si 3.55 3.11 -6.96; Co 1.32 -5.62 -6.12; Si -2.19 5.29 -6.17; Si 2.19 5.29 -6.18; N -4.23 4.08 6.07; Co -2.12 0.05 -8.18; Ti -2.77 3.19 7.34; Co 2.24 0.04 -8.21; Ti -4.21 0.55 7.42; Ti 3.08 3.20 7.33; N 0.19 -0.27 8.59; Si 1.37 -2.10 -8.31; Si 1.38 2.28 -8.39; Ti -1.31 -4.69 7.33; Co 0.06 5.34 -7.04; Co 3.51 -6.54 -4.84; Ti 1.60 -4.70 7.34; Ti -5.66 4.97 4.77; N -1.30 -6.44 6.04; Co 4.43 -3.44 -6.97; N -1.30 2.32 8.56; N 1.61 -6.44 6.06; Si -3.01 -2.11 -8.22; N 1.62 2.37 8.54; Si -0.81 -5.67 -6.99; Si 0.04 0.09 -9.06; N -2.76 -0.31 8.65; Si -3.02 2.29 -8.30; N 3.07 -0.34 8.62; N -1.31 -3.00 8.58; N 1.60 -2.96 8.60; Co -0.86 -2.13 -9.07; Co -0.84 2.24 -9.14; Ti 1.61 5.81 7.27; Ti -1.31 5.84 7.32; Ti 6.01 -5.57 4.79; Si 5.74 -6.48 -3.99; Co -2.12 -4.35 -8.27; Co 2.25 -4.34 -8.28; Co -2.12 4.42 -8.30; Si 3.56 -5.67 -6.98; Co 2.25 4.41 -8.32; Ti -1.24 -1.23 9.62; Ti 0.17 1.49 9.70; Ti 4.55 -4.69 7.33; N 0.18 4.98 8.48; Co -4.33 5.35 -7.05; N -4.22 2.32 8.60; N 4.54 -6.43 6.06; Ti 1.60 -1.24 9.77; Co 3.49 -2.17 -9.11; Si 4.35 0.11 -9.03; Co 5.70 -5.61 -6.11; Si 0.03 -4.26 -9.15; Co 3.48 2.20 -9.23; N 4.54 -2.95 8.59; N 0.15 -5.62 8.53; Si 0.04 4.47 -9.20; Ti 3.04 1.47 9.67; Ti -4.21 5.81 7.32; N -2.77 4.94 8.55; Ti -2.74 1.46 9.83; Ti 0.12 -3.91 9.75; Ti -1.27 4.14 9.58; N -2.78 -5.57 8.52; Co 1.35 -1.16 -10.46; N 3.08 -5.61 8.50; Si -2.18 0.92 -10.43; Ti 1.62 4.16 9.74; Si 1.37 -6.49 -8.41; Co -3.08 -1.20 -10.25; Ti -4.23 -1.18 9.86; Ti 3.08 -3.88 9.65; Ti -2.77 -3.88 9.82; Si 4.39 -4.28 -9.13; Si -4.41 4.49 -9.19; Co 1.33 3.18 -10.65; Si -1.02 -1.17 -11.11; Si 2.22 0.95 -10.96; Si -2.16 -3.39 -10.53; Co -0.08 0.89 -11.26; Co -3.07 3.17 -10.42; N -5.68 4.90 8.50; Co -0.88 -6.52 -9.28; Ti -4.23 4.06 9.76; Si 2.24 -3.38 -10.75; Ti -1.32 -6.51 9.56; Si -0.95 3.04 -11.27; Co 0.03 -3.19 -11.29; Si 3.61 -1.16 -11.14; Ti 1.62 -6.48 9.73; Co 3.52 -6.53 -9.24; Co 1.36 -5.53 -10.55; Co -4.20 0.93 -11.25; Si 5.76 -6.50 -8.41; Si -2.18 5.31 -10.74; Si 3.63 3.09 -11.35; Si 2.21 5.42 -10.95; Ti 4.53 -6.43 9.72; Co 4.49 -3.28 -11.28; Co -0.03 5.30 -11.41; Si -0.80 -5.42 -11.34; Si 3.59 -5.55 -11.32; Co 5.73 -5.53 -10.53; Co -4.31 5.41 -11.42"}, "notes_on_the_results": {"doubts": ["r²SCAN gives CoSi moments here that are probably that functional's error, and which have moved its values at such interfaces by up to about 30%. So the other methods are the better guide.", "In r²SCAN, at the interface, the cell without the guest is magnetic, which may be an artefact."]}, "run_times": ["relaxations with the learned potential PET-MAD, which propose the guest's sites, 3 runs (128 to 249 atoms): 58 to 519 s each on 16 vCPUs (AMD EPYC).", "r²SCAN relaxation in our DFT code, 2 runs (128 atoms): 92 to 131 s each on 8 vCPUs (AMD EPYC).", "r²SCAN single point, with a search for lower electronic states, in our DFT code, 9 runs (128 to 249 atoms): 32 to 314 s each on one H200.", "PBEsol stresses of the perfect crystal, for its lattice, in our DFT code (8 atoms): 11 s on 16 vCPUs (AMD EPYC).", "PBEsol single point, with a search for lower electronic states, in our DFT code, 5 runs (128 to 249 atoms): 21 to 77 s each on one H200.", "RPBE stresses of the perfect crystal, for its lattice, in our DFT code (8 atoms): 11 s on 16 vCPUs (AMD EPYC).", "RPBE single point, with a search for lower electronic states, in our DFT code, 4 runs (128 to 249 atoms): 23 to 80 s each on one H200.", "RPBE single point, with a search for lower electronic states, in our DFT code, 3 runs (128 to 249 atoms): 24 to 94 s each on one H100.", "r²SCAN relaxation in our DFT code, 10 runs (249 atoms): 11 to 61 s each on one H200.", "r²SCAN relaxation in our DFT code, 3 runs (249 atoms): 14 to 65 s each on one H100.", "r²SCAN single point, with a search for lower electronic states, in our DFT code, 5 runs (249 atoms): 112 to 295 s each on one H100.", "r²SCAN relaxation in our DFT code, in which at least one calculation stopped for want of memory, 6 runs: 513 to 1,899 s each on 16 vCPUs (AMD EPYC, Intel Xeon, Intel Xeon 6975P-C).", "r²SCAN relaxation in our DFT code, 6 runs (249 atoms): 921 to 7,492 s each on 32 vCPUs (AMD EPYC, AMD EPYC 9755, Intel Xeon).", "PBEsol single point, with a search for lower electronic states, in our DFT code, 2 runs (249 atoms): 95 to 97 s each on one H100."]}